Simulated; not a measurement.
{"reaction": "[Co(C₁₀H₁₂N₂O₈)]⁻ + H₂O + e⁻ ⇌ [Co(C₁₀H₁₂N₂O₈)(H₂O)]²⁻", "what": "Reduction of Co(III) with 1 × ethylenediaminetetraacetate, at a net charge of −1, to Co(II), with no proton", "ligand": {"name": "ethylenediaminetetraacetate", "as_a_neutral_molecule": "C₁₀H₁₆N₂O₈", "SMILES_without_its_movable_protons,_and_with_its_donors_numbered": "[O-:3]C(=[O:7])C[N:1](CC([O-:4])=[O:8])CC[N:2](CC([O-:5])=[O:9])CC([O-:6])=[O:10]"}, "about": "An equilibrium in water at 25 °C and infinite dilution, of the sort that decides what wet etches, cleans and polishes dissolve and keep in solution. A complex here has one central atom, and is given in its lowest form found, with whatever number of bound waters that has. Ions and ligands are crossed to fill series, so many of these species would really precipitate, polymerise or react further, or form too slowly to be seen, and none of that is considered.", "series": ["Reduction of M(III) with 1 × ethylenediaminetetraacetate, at a net charge of −1, to M(II), with no proton", "Reduction of Co(III) with 1 × L, at a net charge of −1, to Co(II), with no proton", "Reduction of Co(III) with n × ethylenediaminetetraacetate, at a net charge of +3 − 4n, to Co(II), with no proton", "Reduction of Co(III) with 1 × ethylenediaminetetraacetate, at a net charge of q, to Co(II), with no proton"], "method": {"solvent": "There are two models of the water, both inside a continuum. The fuller one gives each solute 12 explicit outer waters, beyond any that are bound to its centre. The other has no outer waters. The continuum has no hydrogen bonds, and hydrates small or highly charged ions too weakly, so without outer waters a reaction that neutralises charge is often too favourable by many powers of ten.", "structures": "The learned potential OrbMol-v2, with a cheap continuum and corrections from DFT, searched the number of bound waters, the donors, the protons' places, the shape and the conformation. The lowest forms were then relaxed in B3LYP-D4 by PySCF, in C-PCM water with SMD's radii, with def2-SVP on H to F, def2-TZVP on heavier atoms (less the main groups' f functions), and diffuse functions on N, chalcogens and halogens. They were ranked by their free energy in ωB97M-V, the main method, less 8 kJ/mol for each bound water, which is our estimate of its gain from outer waters. The lowest was given outer waters, as were any close second and any likely form with one or two more bound waters, which may last only among outer ones. The lowest of those was then taken, by that method and the potential's vibrations, or by DFT's own where those were in doubt. It's used in every method. The model with no outer waters uses the form from which that cluster was begun, which needn't be its own lowest. Except under its clusters, a species is described below as it is with no outer waters.", "outer_waters": "The learned potential searched about 250 arrangements of the outer waters on that form, and B3LYP-D4 relaxed the whole of the likeliest cluster in which the solute keeps its protons and ligands. Its vibrations are from one-sided differences of DFT's forces, less the potential's estimate of their anharmonic error. A solute X has the chemical potential of X(H₂O)₁₂, less that of (H₂O)₁₂ at a twelfth of the liquid's concentration. One minimum so stands for the liquid's many arrangements. Bound waters may come off as it relaxes, which leaves more than 12 outer ones, and those further ones are subtracted at water's own chemical potential. The solute's conformation isn't searched again among the waters, so it may keep an inner hydrogen bond that they would really open. A free ligand, or an ion with only water's ligands, usually has the mean of two or three independent searches. Any CCSD(T) value with outer waters is ωB97M-V's, plus what CCSD(T) changes in the reaction without them, in which each proton is for this counted as H₃O⁺ less H₂O. There is none if a species has another form among the waters.", "free_energies": "All methods share the terms for nuclear motion: a rigid rotor with B3LYP-D4's unscaled harmonic vibrations, from differences of its forces, with Grimme's free-rotor entropy for modes under about 100 cm⁻¹. Small imaginary wavenumbers, which waters' nearly free turns often give, count as real. The terms include the spin's multiplicity and the symmetry number, which for a complex and its clusters is that of its donors on the nearest ideal polyhedron, halved if it's chiral and its ligand isn't. A linear complex has the whole molecule's, if that is larger. Other forms, conformers and orbital degeneracy aren't counted. Solutes are at 1 mol/L, and water is the pure liquid.", "stand_ins": "So it searched again, with a closed-shell element standing in for the centre, for the forms and outer waters of [Co(C₁₀H₁₂N₂O₈)]⁻, and for the forms and outer waters of [Co(C₁₀H₁₂N₂O₈)(H₂O)]²⁻. DFT relaxed both results with the real element, and the second was taken if it was clearly lower or a new form.", "energies": "Final energies are single points by PySCF, in the def2-TZVPD basis with density fitting, in SMD's continuum of water at 25 °C, with SMD18's radii for Br and I and at least 2 Å for each metal. Elements past Kr have def2's scalar-relativistic core potentials, and there is no other relativity, no spin–orbit coupling and no counterpoise correction. The second continuum is C-PCM, with 1.2 times the van der Waals radii (1.32 Å for H, and at least 2.4 Å for metals) and no surface tensions. The values in a vacuum are on the same structures. There most ions with two or more negative charges don't bind their last electrons, which only the basis holds in. Open shells are unrestricted. Several fillings of the centre's open shell were tried where its levels lie close. ", "water": "With outer waters, a water molecule's chemical potential is the step from (H₂O)₁₂ to (H₂O)₁₃, by the means of about 16 searches of each. Without them, it's that of one molecule in the continuum, at 55.34 mol/L.", "protons": "With outer waters, the proton's chemical potential is calculated, as the step from (H₂O)₁₂ to H⁺(H₂O)₁₂. Without them it isn't calculated: its hydration free energy is −1112.5 kJ/mol, which Tissandier and colleagues derived from measurements (as given by Kelly, Cramer and Truhlar, J. Phys. Chem. B 111, 408).", "electrons": "The electron is at the standard hydrogen electrode, with H₂ gas at 1 bar calculated in the same method.", "properties": "Charges, spins and Wiberg's bond orders are of ωB97M-V's orbitals in SMD, in intrinsic atomic orbitals that are built on the free atoms' Hartree–Fock orbitals. The frontier levels are that calculation's too, where the lowest empty one is often a diffuse state, and the dipole is about the centre of mass.", "tests": "Of 464 species that were searched again with twice the starts, 13 came out over 14 kJ/mol lower with outer waters, which is 2.5 powers of ten in a constant, and 13 as much higher. The largest fall was 25 kJ/mol. Of 925 searches of outer waters on ions that had several, 1 ended over 25 kJ/mol above their middle one, or the lower of two. Such a stray is left out, but wouldn't be noticed in a complex with a ligand, which nearly always has only one. In 189 reactions with no outer waters, ωB97M-V/def2-QZVPPD was 2.9 kJ/mol from the main method on average (4.2% of their free energies' mean size). In 189 reactions with no outer waters, ωB97M-V by Psi4 was 0.9 kJ/mol from the main method on average (1.3% of their free energies' mean size).", "runs": "The runs below include those on rival forms, whose warnings needn't apply to the forms that are used."}, "results": [{"model": "with 12 outer waters", "equation": "[Co(C₁₀H₁₂N₂O₈)]⁻ + H₂O + e⁻ ⇌ [Co(C₁₀H₁₂N₂O₈)(H₂O)]²⁻", "known_error": "Against 76 potentials that were measured, or follow from measured constants, ωB97M-V's values with 12 outer waters were 0.20 V off on average (34% of their mean size), with a mean error of +0.12. The other methods' average misses were: PBE0-D3(BJ) 0.19, r²SCAN-D4 0.31, CCSD(T) 0.08 (on 12). Between like-charged cases that differ only in the ion or the ligand, the 104 changes were off by 35% of their measured mean size, and 96% of the 83 of 0.2 V or more had the right sign. Within one oxidation state, the 46 changes were off by 14% of their measured mean size, and 100% of the 35 of 0.2 V or more had the right sign. The check of ωB97M-V, whose marks were 0.3 V, 50% and 85%, was passed. For the 4 with this case's charges, the mean error was +0.44. For the 7 with this ion, the mean error was +0.07, with a standard deviation of 0.13. For the 2 with this ligand, the mean error was +0.21.", "scatter": "Independent searches of one solute's outer waters scatter by about 6 kJ/mol, which here is a standard deviation of about 0.08 in the value.", "standard potential against the hydrogen electrode, in V": {"ωB97M-V": 0.7, "PBE0-D3(BJ)": 0.74, "r²SCAN-D4": -0.13}, "agreement": "The 3 methods differ in sign, and span 0.87, or 124% of ωB97M-V's value. They share the structures and the model of the water, whose errors aren't in that spread."}, {"model": "with no outer waters", "equation": "[Co(C₁₀H₁₂N₂O₈)]⁻ + H₂O + e⁻ ⇌ [Co(C₁₀H₁₂N₂O₈)(H₂O)]²⁻", "known_error": "Against 76 potentials that were measured, or follow from measured constants, ωB97M-V's values with no outer waters were 0.47 V off on average (83% of their mean size), with a mean error of +0.43. The other methods' average misses were: PBE0-D3(BJ) 0.36, r²SCAN-D4 0.27, LC-ωPBE-D3(BJ) 0.44, CCSD(T) 0.29 (on 12). Between like-charged cases that differ only in the ion or the ligand, the 104 changes were off by 29% of their measured mean size, and 99% of the 83 of 0.2 V or more had the right sign. Within one oxidation state, the 46 changes were off by 18% of their measured mean size, and 100% of the 35 of 0.2 V or more had the right sign. The check of ωB97M-V, whose marks were 0.3 V, 50% and 85%, was missed. For the 4 with this case's charges, the mean error was +0.18. For the 7 with this ion, the mean error was +0.54, with a standard deviation of 0.31. For the 2 with this ligand, the mean error was +0.11.", "standard potential against the hydrogen electrode, in V": {"ωB97M-V": 0.36, "PBE0-D3(BJ)": 0.24, "r²SCAN-D4": -0.63, "LC-ωPBE-D3(BJ)": -0.01}, "agreement": "The 4 methods differ in sign, and span 0.99, or 275% of ωB97M-V's value. They share the structures and the model of the water, whose errors aren't in that spread.", "in_another_continuum": {"ωB97M-V in C-PCM": 0.19}}], "free_energy's_parts_kJ_per_mol, with H₂ as the reductant": {"ωB97M-V energy in a vacuum": 1497.4, "ωB97M-V SMD solvation": -408.0, "the protons' cited hydration": -1112.5, "B3LYP-D4 nuclear motion, with spin and symmetry": -11.1, "total with no outer waters": -34.3, "ωB97M-V change to the model with outer waters": -33.2, "total with 12 outer waters": -67.5}, "species": [{"species": "[Co(C₁₀H₁₂N₂O₈)]⁻", "spin": "singlet", "spins_tried": ["singlet", "quintet"], "coordination_number": 6, "shape": "octahedral", "opposite_each_other": ["amine N of C₁₀H₁₂N₂O₈ and carboxyl O of C₁₀H₁₂N₂O₈", "amine N of C₁₀H₁₂N₂O₈ and carboxyl O of C₁₀H₁₂N₂O₈", "carboxyl O of C₁₀H₁₂N₂O₈ and carboxyl O of C₁₀H₁₂N₂O₈"], "bonds_to_the_centre": [{"donor": "carboxyl O of C₁₀H₁₂N₂O₈", "B3LYP-D4_lengths_Å": [1.902, 1.902, 1.934, 1.935], "ωB97M-V_bond_orders": [0.36, 0.36, 0.33, 0.33]}, {"donor": "amine N of C₁₀H₁₂N₂O₈", "B3LYP-D4_lengths_Å": [1.95, 1.95], "ωB97M-V_bond_orders": [0.41, 0.41]}], "ωB97M-V_charges_e": {"Co": 1.35, "C₁₀H₁₂N₂O₈": -2.35}, "ωB97M-V_levels_eV": {"highest filled": -10.208, "lowest empty": 0.334}, "ωB97M-V_dipole_D": 21.99, "ωB97M-V_SMD_solvation_energy_kJ_per_mol": -351.2, "B3LYP-D4_zero_point_energy_kJ_per_mol": 636.2, "symmetry_number": 1.0, "searched": {"relaxations by the learned potential": 828, "constitutions ranked by DFT": 60, "forms that DFT began to relax": 23}, "other_forms": [{"form": "[Co(C₁₀H₁₂N₂O₈)(H₂O)]⁻", "spin": "singlet", "shape": "octahedral", "donors": {"carboxyl O of C₁₀H₁₂N₂O₈": 3, "amine N of C₁₀H₁₂N₂O₈": 2, "H₂O": 1}, "free_energy_above_it_with_no_outer_waters_kJ_per_mol": {"ωB97M-V": 34.3, "PBE0-D3(BJ)": 29.0, "r²SCAN-D4": 29.1, "LC-ωPBE-D3(BJ)": 36.9}}], "B3LYP-D4_harmonic_wavenumbers_cm⁻¹": "57 61 70 85 128 134 195 213 228 241 258 265 283 303 336 358 381 385 394 410 417 451 452 459 490 511 554 556 562 565 586 600 632 667 730 746 759 772 857 896 924 932 938 946 970 976 982 987 1010 1032 1052 1095 1113 1114 1176 1216 1246 1280 1284 1296 1310 1324 1328 1331 1337 1362 1363 1368 1388 1399 1401 1428 1434 1444 1450 1477 1484 1659 1660 1665 1685 3084 3087 3088 3088 3092 3092 3145 3147 3148 3156 3158 3158", "B3LYP-D4_atoms_Å": "Co 0.000 0.000 0.000; O -1.449 -1.089 -0.575; C -2.391 -0.494 -1.222; O -3.408 -1.059 -1.633; C -2.190 0.994 -1.436; N -0.825 1.444 -1.018; C -0.917 2.565 -0.055; C -1.284 1.980 1.316; O -1.039 0.717 1.466; O -1.766 2.697 2.197; C 0.074 1.638 -2.197; C 0.523 0.262 -2.678; N 1.138 -0.453 -1.517; C 1.122 -1.934 -1.559; C 1.140 -2.448 -0.112; O 0.761 -1.595 0.786; O 1.484 -3.605 0.139; C 2.516 0.052 -1.229; C 2.543 0.995 -0.042; O 3.569 1.613 0.252; O 1.443 1.070 0.625; H -2.949 1.517 -0.838; H -2.370 1.252 -2.488; H -1.656 3.313 -0.374; H 0.062 3.053 0.033; H 0.929 2.249 -1.881; H -0.452 2.181 -2.995; H 1.247 0.350 -3.500; H -0.325 -0.333 -3.038; H 0.191 -2.276 -2.031; H 1.973 -2.332 -2.128; H 2.932 0.550 -2.116; H 3.177 -0.793 -0.991", "its_clusters_with_outer_waters": [{"hydrogen_bonds_given_to_the_outer_waters": 0, "hydrogen_bonds_taken_from_them": 9, "ωB97M-V_charge_on_them_e": -0.5, "B3LYP-D4_bonds_to_the_centre_Å": {"carboxyl O of C₁₀H₁₂N₂O₈": [1.897, 1.901, 1.923, 1.931], "amine N of C₁₀H₁₂N₂O₈": [1.945, 1.947]}, "ωB97M-V_chemical_potential_less_that_with_no_outer_waters_kJ_per_mol": -19.3}], "the_first_cluster's_B3LYP-D4_atoms_Å": "Co 0.000 0.000 0.000; O -1.551 -1.009 -0.438; C -2.402 -0.446 -1.229; O -3.468 -0.960 -1.573; C -2.020 0.940 -1.703; N -0.627 1.309 -1.297; C -0.624 2.593 -0.554; C -1.101 2.304 0.872; O -0.980 1.081 1.265; O -1.558 3.208 1.586; C 0.329 1.184 -2.443; C 0.627 -0.299 -2.647; N 1.116 -0.853 -1.345; C 0.921 -2.307 -1.116; C 0.841 -2.532 0.398; O 0.551 -1.480 1.097; O 1.034 -3.645 0.892; C 2.538 -0.464 -1.082; C 2.637 0.647 -0.060; O 3.733 1.153 0.225; O 1.536 0.997 0.495; H -2.735 1.644 -1.257; H -2.132 1.010 -2.793; H -1.260 3.345 -1.040; H 0.401 2.981 -0.497; H 1.239 1.744 -2.193; H -0.103 1.626 -3.351; H 1.383 -0.443 -3.431; H -0.273 -0.853 -2.940; H -0.031 -2.623 -1.561; H 1.733 -2.899 -1.559; H 3.029 -0.159 -2.016; H 3.096 -1.326 -0.692; O -6.583 -0.721 1.313; H -5.792 -0.259 1.688; H -7.073 -1.050 2.082; O -4.985 -2.675 0.085; H -4.477 -2.136 -0.560; H -5.625 -2.040 0.483; O 6.052 0.303 -1.044; H 5.225 0.621 -0.616; H 6.327 1.034 -1.618; O -1.580 -2.262 4.178; H -2.063 -2.321 3.322; H -0.739 -2.753 4.029; O -4.204 0.344 2.045; H -3.634 -0.456 2.043; H -3.815 0.958 2.710; O -1.897 5.788 0.600; H -2.852 5.944 0.612; H -1.791 4.870 0.938; O -0.725 0.345 3.983; H -1.079 -0.577 4.068; H -0.802 0.562 3.030; O 1.830 -0.711 3.477; H 1.026 -0.259 3.822; H 1.549 -0.956 2.570; O 3.799 1.253 3.110; H 3.107 0.569 3.260; H 3.830 1.342 2.138; O -2.938 2.129 3.805; H -2.482 2.607 3.079; H -2.245 1.509 4.118; O -2.845 -2.119 1.757; H -3.632 -2.482 1.286; H -2.261 -1.817 1.031; O 0.933 -3.453 3.728; H 0.947 -3.593 2.755; H 1.372 -2.583 3.833"}, {"species": "[Co(C₁₀H₁₂N₂O₈)(H₂O)]²⁻", "spin": "quartet", "spins_tried": ["quartet"], "ωB97M-V_⟨S²⟩": 3.756, "coordination_number": 7, "shape": "capped trigonal prismatic", "opposite_each_other": ["carboxyl O of C₁₀H₁₂N₂O₈ and carboxyl O of C₁₀H₁₂N₂O₈"], "bonds_to_the_centre": [{"donor": "carboxyl O of C₁₀H₁₂N₂O₈", "B3LYP-D4_lengths_Å": [2.129, 2.135, 2.21, 2.26], "ωB97M-V_bond_orders": [0.17, 0.17, 0.14, 0.12]}, {"donor": "amine N of C₁₀H₁₂N₂O₈", "B3LYP-D4_lengths_Å": [2.264, 2.269], "ωB97M-V_bond_orders": [0.16, 0.16]}, {"donor": "H₂O", "B3LYP-D4_lengths_Å": [2.336], "ωB97M-V_bond_orders": [0.1]}], "ωB97M-V_charges_e": {"Co": 1.37, "C₁₀H₁₂N₂O₈": -3.4, "H₂O": 0.03}, "ωB97M-V_spin_on_the_centre": 2.76, "most_positive_proton": {"on": "O", "ωB97M-V_charge_e": 0.418, "B3LYP-D4_bond_length_Å": 0.97}, "ωB97M-V_levels_eV": {"highest filled": -8.765, "lowest empty": 0.927}, "ωB97M-V_dipole_D": 14.61, "ωB97M-V_SMD_solvation_energy_kJ_per_mol": -790.0, "B3LYP-D4_zero_point_energy_kJ_per_mol": 686.0, "symmetry_number": 2, "searched": {"relaxations by the learned potential": 1980, "constitutions ranked by DFT": 113, "forms that DFT began to relax": 30}, "other_forms": [{"form": "[Co(C₁₀H₁₂N₂O₈)]²⁻", "spin": "quartet", "shape": "octahedral", "donors": {"carboxyl O of C₁₀H₁₂N₂O₈": 4, "amine N of C₁₀H₁₂N₂O₈": 2}, "free_energy_above_it_with_no_outer_waters_kJ_per_mol": {"ωB97M-V": -10.0, "PBE0-D3(BJ)": -16.6, "r²SCAN-D4": -9.9, "LC-ωPBE-D3(BJ)": -20.5}}, {"form": "[Co(C₁₀H₁₂N₂O₈)(H₂O)]²⁻", "spin": "quartet", "shape": "octahedral", "donors": {"carboxyl O of C₁₀H₁₂N₂O₈": 3, "amine N of C₁₀H₁₂N₂O₈": 2, "H₂O": 1}, "free_energy_above_it_with_no_outer_waters_kJ_per_mol": {"ωB97M-V": 3.2, "PBE0-D3(BJ)": -4.4, "r²SCAN-D4": -1.4, "LC-ωPBE-D3(BJ)": -3.9}}], "B3LYP-D4_harmonic_wavenumbers_cm⁻¹": "41 43 47 66 71 87 92 103 116 126 152 170 173 184 194 204 209 214 226 255 256 280 294 328 353 375 377 393 442 442 454 485 499 532 542 581 588 590 627 661 714 720 737 740 847 883 934 939 940 942 974 982 992 1004 1022 1043 1073 1128 1134 1147 1204 1268 1272 1274 1282 1298 1306 1348 1351 1354 1360 1386 1415 1417 1421 1423 1428 1447 1450 1455 1457 1463 1474 1568 1597 1601 1605 1617 3020 3028 3032 3033 3047 3048 3100 3103 3105 3107 3109 3116 3721 3824", "B3LYP-D4_atoms_Å": "Co 0.000 0.000 0.000; O 1.752 0.205 1.412; C 2.251 1.369 1.495; O 3.023 1.765 2.397; C 1.830 2.361 0.407; N 1.333 1.661 -0.782; C 2.430 1.031 -1.528; C 2.038 -0.314 -2.140; O 1.056 -0.922 -1.610; O 2.729 -0.759 -3.084; C 0.516 2.521 -1.659; C -0.873 2.729 -1.085; N -1.540 1.441 -0.823; C -2.592 1.581 0.193; C -2.073 1.373 1.616; O -2.739 1.839 2.566; O -1.012 0.684 1.743; C -2.050 0.798 -2.037; C -2.275 -0.700 -1.808; O -1.635 -1.224 -0.846; O -3.042 -1.313 -2.585; H 1.026 2.978 0.836; H 2.669 3.038 0.166; H 2.828 1.701 -2.309; H 3.265 0.813 -0.846; H 1.005 3.498 -1.823; H 0.448 2.029 -2.639; H -1.472 3.354 -1.771; H -0.810 3.273 -0.132; H -3.107 2.553 0.114; H -3.358 0.805 0.041; H -2.980 1.271 -2.397; H -1.305 0.887 -2.842; O 0.268 -2.009 1.160; H 1.076 -1.716 1.615; H 0.554 -2.723 0.569", "forms_compared_with_outer_waters": {"about": "Each is from its own search, and as DFT left it. Their free energies are by ωB97M-V and the learned potential's vibrations, and are unsure by about 10 kJ/mol. ", "forms": [{"form": "[Co(C₁₀H₁₂N₂O₈)(H₂O)]²⁻", "spin": "quartet", "shape": "capped trigonal prismatic", "donors": {"carboxyl O of C₁₀H₁₂N₂O₈": 4, "amine N of C₁₀H₁₂N₂O₈": 2, "H₂O": 1}, "free_energy_kJ_per_mol": 0}, {"form": "[Co(C₁₀H₁₂N₂O₈)]²⁻", "spin": "quartet", "shape": "octahedral", "donors": {"carboxyl O of C₁₀H₁₂N₂O₈": 4, "amine N of C₁₀H₁₂N₂O₈": 2}, "free_energy_kJ_per_mol": 25}]}, "its_clusters_with_outer_waters": [{"hydrogen_bonds_given_to_the_outer_waters": 2, "hydrogen_bonds_taken_from_them": 12, "ωB97M-V_charge_on_them_e": -0.63, "B3LYP-D4_bonds_to_the_centre_Å": {"carboxyl O of C₁₀H₁₂N₂O₈": [2.113, 2.132, 2.271, 2.317], "amine N of C₁₀H₁₂N₂O₈": [2.281, 2.299], "H₂O": [2.213]}, "ωB97M-V_chemical_potential_less_that_with_no_outer_waters_kJ_per_mol": -50.5}], "the_first_cluster's_B3LYP-D4_atoms_Å": "Co 0.000 0.000 0.000; O 2.008 0.093 1.152; C 2.505 1.255 1.159; O 3.218 1.737 2.077; C 2.177 2.150 -0.028; N 1.419 1.437 -1.060; C 2.293 0.605 -1.895; C 1.577 -0.630 -2.432; O 0.578 -1.049 -1.764; O 2.020 -1.194 -3.457; C 0.615 2.362 -1.883; C -0.618 2.821 -1.126; N -1.426 1.665 -0.693; C -2.263 1.995 0.467; C -1.562 1.744 1.797; O -2.006 2.311 2.828; O -0.595 0.925 1.804; C -2.211 1.101 -1.797; C -2.548 -0.362 -1.550; O -2.007 -0.911 -0.547; O -3.306 -0.956 -2.359; H 1.579 2.984 0.363; H 3.108 2.588 -0.428; H 2.733 1.180 -2.726; H 3.128 0.225 -1.288; H 1.214 3.235 -2.195; H 0.322 1.832 -2.800; H -1.213 3.507 -1.755; H -0.327 3.385 -0.230; H -2.630 3.034 0.428; H -3.151 1.345 0.481; H -3.140 1.671 -1.978; H -1.628 1.141 -2.727; O -0.046 -1.913 1.113; H 0.727 -2.112 1.685; H -0.260 -2.733 0.602; O -3.994 0.204 -4.731; H -3.738 -0.208 -3.867; H -3.785 -0.469 -5.395; O 2.181 1.529 4.673; H 2.606 1.541 3.785; H 1.504 0.816 4.601; O -2.198 -2.156 2.983; H -2.391 -1.329 3.474; H -1.421 -1.955 2.420; O 0.180 -0.250 4.161; H -0.652 -0.250 4.668; H -0.076 0.178 3.305; O 0.216 3.480 4.234; H 0.865 2.772 4.455; H -0.528 3.022 3.789; O -1.059 -2.978 -2.791; H -0.426 -2.280 -2.486; H -1.924 -2.529 -2.766; O 2.359 4.426 2.617; H 1.545 4.194 3.114; H 2.751 3.553 2.403; O 4.049 -0.123 -4.941; H 4.290 -0.826 -5.561; H 3.320 -0.510 -4.393; O -0.954 -4.138 -0.239; H -0.981 -3.819 -1.172; H -1.855 -3.933 0.097; O -3.392 -2.975 0.610; H -2.966 -2.241 0.105; H -3.154 -2.747 1.536; O -2.602 0.189 4.537; H -3.399 0.344 5.064; H -2.457 1.013 4.016; O 2.072 -1.911 2.940; H 1.432 -1.536 3.579; H 2.249 -1.136 2.351"}], "run_times": ["a search by a learned potential (OrbMol-v2, with a cheap continuum), with single points and forces by B3LYP-D4 in C-PCM water in PySCF, 4 runs (42 to 48 atoms): 3,453 to 5,305 s each on 16 vCPUs (AMD EPYC, Intel Xeon).", "relaxation of the likeliest forms by B3LYP-D4 in C-PCM water, in PySCF, 6 runs (36 atoms): 741 to 7,682 s each on 16 vCPUs (AMD EPYC, Intel Xeon).", "a search by a learned potential (OrbMol-v2, with a cheap continuum and a closed-shell stand-in for the centre), with single points and forces by B3LYP-D4 in C-PCM water in PySCF, 4 runs (42 to 48 atoms): 3,680 to 4,960 s each on 16 vCPUs (AMD EPYC).", "a search by a learned potential (OrbMol-v2, with a cheap continuum), with single points by B3LYP-D4 in C-PCM water in PySCF (3 atoms): 18 s on 8 vCPUs (AMD EPYC).", "relaxation of the likeliest forms by B3LYP-D4 in C-PCM water, in PySCF (3 atoms): 17 s on 4 vCPUs (AMD EPYC).", "vibrations by B3LYP-D4 in C-PCM water, in PySCF, 2 runs (2 to 3 atoms): 5 to 7 s each on 4 vCPUs (AMD EPYC).", "def2-TZVPD single points in PySCF, in four functionals in SMD water, and in ωB97M-V also in C-PCM and a vacuum, 2 runs (2 to 3 atoms): 5 to 11 s each on 4 vCPUs (AMD EPYC).", "def2-TZVPD single points in PySCF, in four functionals in SMD water, and in ωB97M-V also in C-PCM and a vacuum, 15 runs (33 to 39 atoms): 1,001 to 3,048 s each on 16 vCPUs (AMD EPYC, Intel Xeon).", "vibrations by B3LYP-D4 in C-PCM water, in PySCF, 8 runs (33 to 36 atoms): 1,180 to 2,620 s each on 32 vCPUs (AMD EPYC, Intel Xeon).", "a search for forms with more bound waters by a learned potential (OrbMol-v2, with a cheap continuum), with single points by B3LYP-D4 in C-PCM water in PySCF (36 atoms): 172 s on 16 vCPUs (Intel Xeon).", "a search of outer waters by a learned potential (OrbMol-v2, with a cheap continuum), 3 runs (69 to 72 atoms): 1,814 to 2,409 s each on 32 vCPUs (AMD EPYC).", "relaxation with outer waters by B3LYP-D4 in C-PCM water, in PySCF, 6 runs (69 to 72 atoms): 1,594 to 10,085 s each on 32 vCPUs (AMD EPYC, Intel Xeon).", "a search of outer waters by a learned potential (OrbMol-v2, with a cheap continuum), with a closed-shell stand-in for the centre, 3 runs (69 to 72 atoms): 1,675 to 3,084 s each on 32 vCPUs (AMD EPYC).", "vibrations with outer waters by B3LYP-D4 in C-PCM water, in PySCF, 14 runs (69 to 72 atoms): 3,542 to 5,565 s each on 32 vCPUs (AMD EPYC, Intel Xeon).", "def2-TZVPD single points in PySCF, in three functionals in SMD water, 3 runs (69 to 72 atoms): 1,314 to 2,257 s each on 60 vCPUs (Intel Xeon).", "a search by a learned potential (OrbMol-v2, with a cheap continuum), with single points by B3LYP-D4 in C-PCM water in PySCF, 2 runs (45 atoms): 2,168 to 2,234 s each on 16 vCPUs (AMD EPYC).", "relaxation of the likeliest forms by B3LYP-D4 in C-PCM water, in PySCF, 3 runs (39 atoms): 2,163 to 4,760 s each on 32 vCPUs (AMD EPYC, Intel Xeon).", "a search by a learned potential (OrbMol-v2, with a cheap continuum and a closed-shell stand-in for the centre), with single points by B3LYP-D4 in C-PCM water in PySCF (45 atoms): 2,303 s on 16 vCPUs (Intel Xeon).", "relaxation by B3LYP-D4 in C-PCM water, in PySCF (2 atoms): 17 s on 4 vCPUs (AMD EPYC)."]}